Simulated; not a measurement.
{"formula": "Y2Pd3", "space_group": "Cmce", "property": "orbital make-up of the electronic states", "method": {"name": "r²SCAN, with Löwdin's projections of the states", "program": "our DFT code", "known_error": "In our tests on 61 crystals, our DFT code and VASP agreed within 0.05 eV on a centre and 1 point on a share nine times in ten, but another choice of orbitals often changes a share by 10 to 60% of itself, and typically moves a centre by 0.1 eV, or by 0.3 for an early metal's d and 0.7 for a metal's p."}, "notes": ["Our DFT code projects the states on free atoms' orbitals, made orthogonal by Löwdin's method, and our own script averages over energy, so counts and shares are approximate.", "A shell's centre is the mean energy of the middle 80% of its filled states, over all its element's atoms, and its marks are the means around their 10% and 90% points. Its count includes its share of the bonds, so a formally empty shell has one too.", "Energies are from the Fermi level, and states are counted down to −12 eV, or −17 for Y 4d. A shell may have gaps between its marks, so its centre is a mean and needn't be a level. Weight in a distant band can pull a mark far out, and the centre too.", "Densities of states are of both spins, and are converged to about 5%, except beside narrow peaks and in dips. Those at the Fermi level are averaged over about 0.1 eV, so beside a steep edge they take in its tail.", "The rest of the states lies in shells that aren't named, such as most elements' outer s, or in no orbital, as between the atoms. Most metals' empty p shells aren't projected on, so their neighbours' counts and shares take in part of that weight.", "The d shell of Y is wide enough to take in part of the neighbours' states, so its weight in the filled states and at the Fermi level can be too high."], "structure": {"cell": {"a": 5.537, "b": 9.011, "c": 8.284}, "sites": [["Y", "8f", 0, 0.1583, 0.4033], ["Pd", "4a", 0, 0, 0], ["Pd", "8e", 0.25, 0.3946, 0.25]], "relaxed_in": "r²SCAN", "starting_structure": "a guess, made by putting other elements into a structure that a learned potential had relaxed, and scaling its cell"}, "values": {"filled_shells": {"Y 4d": {"electrons_per_atom": 1.9, "centre_eV": -2.47, "lower_mark_eV": -4.5, "upper_mark_eV": -0.3}, "Pd 4d": {"electrons_per_atom": 9.3, "centre_eV": -3.29, "lower_mark_eV": -4.6, "upper_mark_eV": -1.8}}, "states_at_the_fermi_level_per_eV_per_atom": 0.49, "mean_states_per_eV_per_atom_in_ranges_from_the_fermi_level": {"−1.5 to 0 eV": 0.51, "−0.3 to 0 eV": 0.59, "0 to 0.3 eV": 0.42, "0 to 1.5 eV": 0.76}, "shares_at_the_fermi_level_percent": {"Y 4d": 54, "Pd 4d": 20, "the rest": 26}, "states_at_the_fermi_level_per_eV_per_atom_of_its_element": {"Y 4d": 0.67, "Pd 4d": 0.16}}, "ground_state": {"method": "r²SCAN", "program": "our DFT code", "energy_above_hull_meV_per_atom": 110, "magnetic_order": "none"}, "notes_on_the_results": {"notes": ["Within 1.5 eV of the Fermi level the density of states, per eV and atom and averaged over about 0.1 eV, is highest (1.00) at −1.45 eV. Within 1.5 eV of the Fermi level it is lowest (0.28) at −0.90 eV.", "The remaining notes are on the crystal's structure and ground state.", "Another structure of this formula, one from Alexandria in space group Immm, lies 60 meV per atom below the crystal."]}, "run_times": {"this_property": ["Our DFT code, r²SCAN single point with density of states (10 atoms, 320 k-points, 1,568-point k-mesh for the density of states): 38 s on 16 vCPUs (Intel Xeon)."]}}